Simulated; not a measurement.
{"material": "MoSeS on BiOBr", "family": "stacked monolayers of unlike semiconductors", "design": {"first": "BiOBr", "second": "MoSeS"}, "what": "The band offsets of one monolayer on another. The barrier for an electron is the second sheet's conduction edge less the first's, and for a hole the first's valence edge less the second's. Where a sheet's two faces are of different elements, the one named last faces the other sheet. A polar sheet's free structure may be given either way up. No sheet's stability was tested. Structures are Cartesian, in Å.", "method": "Each free sheet is relaxed in r²SCAN+rVV10 within its structure type, after a rough relaxation in PBEsol. Its band edges against the vacuum are HSE06's, with r²SCAN's shift by spin–orbit coupling. A slightly strained common cell, relaxed in r²SCAN+rVV10, adds the dipole that joining makes. It stands for a twisted or incommensurate stack, on which the spacing and binding depend. The sheets' mixing of states and screening of each other are left out, as are excitons, and an alloy is one ordered cell. All is in VASP, without spin polarisation.", "check_against_measurements": {"summary": "No barrier for electrons was scored against a measurement in this family. Five between dichalcogenides of Mo, W or Pt were missed by 0.07 eV on average (Baranowski 2017, Li 2021, Catanzaro 2023, Zhao 2024, Zhang 2025). The one that was found for another sheet, from MoS₂ into BN, is converted from two measurements for holes that disagree (Xing 2020, Huberich 2026), and the calculation is 1.3 eV under their mean. The barrier for holes failed its check, mostly through doubtful measurements that it missed by up to 2.8 eV, as from WSe₂ into SnS₂ (Zribi 2019). It was 0.4 to 0.5 eV too small into BN from three dichalcogenides (Ulstrup 2019, Sushko 2020, Magorrian 2022), and 0.4 too large from MoSe₂ into PbI₂ (Xiao 2020). From WS₂ into GaS it is 0.97 eV, against 0.58 for stoichiometric GaS and 0.92 for a sulphur-poor film (Lu 2021). The least change below is a guess from those misses. No binding energy was checked.", "properties": {"barrier for electrons": {"bar": "unchecked", "least_change_taken_as_resolved": "0.6 eV"}}, "failed": {"barrier for holes": "an error in a change of 1.12 eV, against a bar of 0.35 and 1.07 for predicting no change, mostly through three doubtful measurements among nine"}}, "caution": "Some of these results are doubtful; see the notes after them.", "first": {"name": "BiOBr", "formula": "BiOBr", "structure_type": "square, like PbFCl", "edges_against_the_facing_vacuum_eV": {"r2SCAN": {"valence": -7.564, "conduction": -4.671}, "HSE06": {"valence": -7.965, "conduction": -4.554}, "HSE06_with_spin_orbit_shift": {"valence": -7.905, "conduction": -4.822}}, "edges_in_this_cell's_zone": ["0.43 Å⁻¹ from Γ", "Γ"], "gap_eV": 3.083, "least_direct_gap_eV": 3.576, "vacuum_rise_from_far_to_facing_side_eV": 0.0, "before_relaxing": {"symbols": ["Br", "Bi", "O", "O", "Bi", "Br"], "cell": [[3.876, 0.0, 0.0], [0.0, 3.876, 0.0], [0.0, 0.0, 19.5568]], "positions": [[0.0, 1.938, 7.0], [1.938, 0.0, 8.57], [0.0, 0.0, 9.7784], [1.938, 1.938, 9.7784], [0.0, 1.938, 10.9868], [1.938, 0.0, 12.5568]]}, "relaxed": {"symbols": ["Br", "Bi", "O", "O", "Bi", "Br"], "cell": [[3.898325, 0.0, 0.0], [0.0, 3.898325, 0.0], [0.0, 0.0, 19.696938]], "positions": [[0.0, 1.949162, 7.0], [1.949162, 0.0, 8.593389], [0.0, 0.0, 9.848469], [1.949162, 1.949162, 9.848469], [0.0, 1.949162, 11.103549], [1.949162, 0.0, 12.696938]]}}, "second": {"name": "MoSeS", "formula": "MoSeS", "structure_type": "trigonal prisms, like MoS₂", "edges_against_the_facing_vacuum_eV": {"r2SCAN": {"valence": -6.197, "conduction": -4.538}, "HSE06": {"valence": -6.444, "conduction": -4.41}, "HSE06_with_spin_orbit_shift": {"valence": -6.354, "conduction": -4.416}}, "edges_in_this_cell's_zone": ["K", "K"], "gap_eV": 1.938, "least_direct_gap_eV": 1.938, "vacuum_rise_from_far_to_facing_side_eV": 0.748, "before_relaxing": {"symbols": ["S", "Mo", "Se"], "cell": [[3.1571, 0.0, 0.0], [-1.57855, 2.734129, 0.0], [0.0, 0.0, 17.374148]], "positions": [[-0.0, 1.822753, 7.0], [0.0, 0.0, 8.576602], [-0.0, 1.822753, 10.374148]]}, "relaxed": {"symbols": ["S", "Mo", "Se"], "cell": [[3.239897, 0.0, 0.0], [-1.619949, 2.805833, 0.0], [0.0, 0.0, 17.215508]], "positions": [[-0.0, 1.870555, 7.0], [-0.0, 0.0, 8.522285], [-0.0, 1.870555, 10.215508]]}}, "alignment": "type II, with electrons in BiOBr and holes in MoSeS, 1.45 eV apart", "barriers_from_first_into_second_eV": {"electron": 0.484, "hole": -1.629}, "stack": {"principal_strains": [[-0.0009, -0.0096], [0.0099, 0.0009]], "spacing_A": 3.396, "rigid_binding_meV_per_A2": 13.79, "rise_of_second_sheet_by_the_dipole_eV": 0.078, "before_relaxing": {"symbols": ["Br", "Bi", "O", "O", "Bi", "Br", "Br", "Bi", "O", "O", "Bi", "Br", "Br", "Bi", "O", "O", "Bi", "Br", "Br", "Bi", "O", "O", "Bi", "Br", "Br", "Bi", "O", "O", "Bi", "Br", "Br", "Bi", "O", "O", "Bi", "Br", "Br", "Bi", "O", "O", "Bi", "Br", "Br", "Bi", "O", "O", "Bi", "Br", "Br", "Bi", "O", "O", "Bi", "Br", "Br", "Bi", "O", "O", "Bi", "Br", "Br", "Bi", "O", "O", "Bi", "Br", "S", "Mo", "Se", "S", "Mo", "Se", "S", "Mo", "Se", "S", "Mo", "Se", "S", "Mo", "Se", "S", "Mo", "Se", "S", "Mo", "Se", "S", "Mo", "Se", "S", "Mo", "Se", "S", "Mo", "Se", "S", "Mo", "Se", "S", "Mo", "Se", "S", "Mo", "Se", "S", "Mo", "Se", "S", "Mo", "Se", "S", "Mo", "Se", "S", "Mo", "Se", "S", "Mo", "Se"], "cell": [[8.644745, 0.0, 0.0], [-3.579323, 19.133607, 0.0], [0.0, 0.0, 26.287446]], "positions": [[6.029244, 3.478838, 7.0], [5.148212, 6.087966, 8.593389], [6.88268, 5.218256, 9.848469], [4.294776, 4.348547, 9.848469], [6.029244, 3.478838, 11.103549], [5.148212, 6.087966, 12.696938], [4.322373, 0.0, 7.0], [3.44134, 2.609128, 8.593389], [5.175808, 1.739419, 9.848469], [2.587905, 0.86971, 9.848469], [4.322373, 0.0, 11.103549], [3.44134, 2.609128, 12.696938], [4.267179, 8.697094, 7.0], [3.386147, 11.306222, 8.593389], [5.120615, 10.436513, 9.848469], [2.532711, 9.566804, 9.848469], [4.267179, 8.697094, 11.103549], [3.386147, 11.306222, 12.696938], [2.560308, 5.218257, 7.0], [1.679275, 7.827384, 8.593389], [3.413743, 6.957675, 9.848469], [0.82584, 6.087966, 9.848469], [2.560308, 5.218257, 11.103549], [1.679275, 7.827384, 12.696938], [0.853436, 1.739419, 7.0], [-0.027596, 4.348547, 8.593389], [1.706872, 3.478838, 9.848469], [7.763713, 2.609128, 9.848469], [0.853436, 1.739419, 11.103549], [-0.027596, 4.348547, 12.696938], [4.211986, 17.394189, 7.0], [6.910277, 0.869709, 8.593389], [0.0, 0.0, 9.848469], [2.477518, 18.263898, 9.848469], [4.211986, 17.394189, 11.103549], [6.910277, 0.869709, 12.696938], [2.505114, 13.915351, 7.0], [1.624082, 16.524478, 8.593389], [3.35855, 15.654769, 9.848469], [0.770646, 14.78506, 9.848469], [2.505114, 13.915351, 11.103549], [1.624082, 16.524478, 12.696938], [0.798243, 10.436513, 7.0], [-0.08279, 13.045641, 8.593389], [1.651678, 12.175932, 9.848469], [-0.936225, 11.306222, 9.848469], [0.798243, 10.436513, 11.103549], [-0.08279, 13.045641, 12.696938], [-0.908629, 6.957676, 7.0], [-1.789661, 9.566803, 8.593389], [-0.055193, 8.697094, 9.848469], [6.001648, 7.827385, 9.848469], [-0.908629, 6.957676, 11.103549], [-1.789661, 9.566803, 12.696938], [-0.963822, 15.65477, 7.0], [-1.844855, 18.263897, 8.593389], [-0.110387, 17.394188, 9.848469], [-2.69829, 16.524479, 9.848469], [-0.963822, 15.65477, 11.103549], [-1.844855, 18.263897, 12.696938], [5.974051, 12.175932, 7.0], [5.093019, 14.78506, 8.593389], [-1.817258, 13.91535, 9.848469], [4.239583, 13.045641, 9.848469], [5.974051, 12.175932, 11.103549], [5.093019, 14.78506, 12.696938], [1.036771, 16.823325, 16.071938], [-0.188891, 18.240629, 17.594223], [1.036771, 16.823325, 19.287446], [4.117204, 15.760346, 16.071938], [2.891542, 17.177651, 17.594223], [4.117204, 15.760346, 19.287446], [-1.447108, 14.697368, 16.071938], [-2.67277, 16.114672, 17.594223], [-1.447108, 14.697368, 19.287446], [1.633325, 13.63439, 16.071938], [0.407663, 15.051694, 17.594223], [1.633325, 13.63439, 19.287446], [4.713758, 12.571412, 16.071938], [3.488096, 13.988716, 17.594223], [4.713758, 12.571412, 19.287446], [-0.850554, 11.508434, 16.071938], [-2.076216, 12.925738, 17.594223], [-0.850554, 11.508434, 19.287446], [2.229879, 10.445456, 16.071938], [1.004217, 11.86276, 17.594223], [2.229879, 10.445456, 19.287446], [5.310312, 9.382477, 16.071938], [4.08465, 10.799782, 17.594223], [5.310312, 9.382477, 19.287446], [-0.254, 8.319499, 16.071938], [-1.479662, 9.736803, 17.594223], [-0.254, 8.319499, 19.287446], [2.826433, 7.256521, 16.071938], [1.600771, 8.673825, 17.594223], [2.826433, 7.256521, 19.287446], [5.906866, 6.193543, 16.071938], [4.681204, 7.610847, 17.594223], [5.906866, 6.193543, 19.287446], [0.342554, 5.130565, 16.071938], [-0.883108, 6.547869, 17.594223], [0.342554, 5.130565, 19.287446], [3.422987, 4.067587, 16.071938], [2.197325, 5.484891, 17.594223], [3.422987, 4.067587, 19.287446], [6.50342, 3.004608, 16.071938], [5.277758, 4.421913, 17.594223], [6.50342, 3.004608, 19.287446], [0.939108, 1.94163, 16.071938], [-0.286554, 3.358934, 17.594223], [0.939108, 1.94163, 19.287446], [4.019541, 0.878652, 16.071938], [2.793879, 2.295956, 17.594223], [4.019541, 0.878652, 19.287446], [3.52065, 18.949281, 16.071938], [5.874312, 1.232978, 17.594223], [3.52065, 18.949281, 19.287446], [-2.043662, 17.886303, 16.071938], [0.31, 0.17, 17.594223], [-2.043662, 17.886303, 19.287446]]}, "relaxed": {"symbols": ["Br", "Bi", "O", "O", "Bi", "Br", "Br", "Bi", "O", "O", "Bi", "Br", "Br", "Bi", "O", "O", "Bi", "Br", "Br", "Bi", "O", "O", "Bi", "Br", "Br", "Bi", "O", "O", "Bi", "Br", "Br", "Bi", "O", "O", "Bi", "Br", "Br", "Bi", "O", "O", "Bi", "Br", "Br", "Bi", "O", "O", "Bi", "Br", "Br", "Bi", "O", "O", "Bi", "Br", "Br", "Bi", "O", "O", "Bi", "Br", "Br", "Bi", "O", "O", "Bi", "Br", "S", "Mo", "Se", "S", "Mo", "Se", "S", "Mo", "Se", "S", "Mo", "Se", "S", "Mo", "Se", "S", "Mo", "Se", "S", "Mo", "Se", "S", "Mo", "Se", "S", "Mo", "Se", "S", "Mo", "Se", "S", "Mo", "Se", "S", "Mo", "Se", "S", "Mo", "Se", "S", "Mo", "Se", "S", "Mo", "Se", "S", "Mo", "Se", "S", "Mo", "Se", "S", "Mo", "Se"], "cell": [[8.644745, 0.0, 0.0], [-3.579323, 19.133607, 0.0], [0.0, 0.0, 26.313708]], "positions": [[6.029726, 3.478517, 7.000151], [5.149102, 6.087798, 8.59863], [6.88214, 5.218703, 9.857418], [4.294504, 4.34858, 9.858965], [6.030811, 3.476781, 11.122662], [5.13929, 6.087725, 12.705675], [4.322408, -0.000202, 7.000126], [3.441831, 2.609534, 8.598542], [5.175609, 1.739881, 9.857387], [2.588529, 0.870363, 9.859155], [4.321009, 0.002271, 11.121234], [3.441403, 2.606156, 12.714784], [4.266887, 8.697528, 7.000067], [3.385946, 11.306779, 8.599353], [5.120404, 10.43639, 9.858722], [2.532839, 9.566651, 9.860922], [4.267066, 8.697376, 11.121675], [3.388858, 11.308283, 12.71535], [2.560426, 5.218461, 7.000145], [1.679985, 7.826867, 8.598752], [3.412512, 6.957081, 9.857778], [0.826012, 6.088333, 9.860108], [2.562652, 5.217413, 11.121554], [1.675295, 7.829595, 12.714462], [0.853357, 1.739304, 7.0], [-0.027425, 4.34864, 8.59908], [1.706755, 3.478892, 9.857702], [7.764268, 2.610045, 9.858591], [0.853784, 1.740435, 11.122895], [-0.030982, 4.342109, 12.706159], [4.212314, 17.394149, 7.000014], [6.911296, 0.870246, 8.598839], [-0.000399, 0.000168, 9.858248], [2.478661, 18.263646, 9.859807], [4.210419, 17.393665, 11.120112], [6.90964, 0.876923, 12.709962], [2.505172, 13.915434, 7.000178], [1.623348, 16.524745, 8.598882], [3.35994, 15.654409, 9.857894], [0.770061, 14.784644, 9.859237], [2.505125, 13.915373, 11.122682], [1.631267, 16.521421, 12.703553], [0.798782, 10.436127, 7.000043], [-0.082918, 13.044875, 8.598396], [1.652552, 12.177152, 9.858052], [-0.935914, 11.306721, 9.859456], [0.797667, 10.436429, 11.123587], [-0.08345, 13.046011, 12.717794], [-0.908456, 6.958119, 7.000199], [-1.789732, 9.567322, 8.599071], [-0.055187, 8.696627, 9.858542], [6.00182, 7.827327, 9.859817], [-0.907388, 6.958516, 11.120399], [-1.785914, 9.56774, 12.717161], [-0.96394, 15.655411, 7.000173], [-1.844999, 18.263635, 8.599354], [-0.109966, 17.393398, 9.857254], [-2.699201, 16.522911, 9.859426], [-0.963974, 15.653262, 11.120315], [-1.841896, 18.269099, 12.698685], [5.973961, 12.175547, 7.000227], [5.092653, 14.784916, 8.598491], [-1.816137, 13.915754, 9.85808], [4.239484, 13.045947, 9.859701], [5.97374, 12.176708, 11.123845], [5.095872, 14.78107, 12.714913], [1.031963, 16.825827, 16.117206], [-0.191739, 18.241959, 17.628488], [1.037023, 16.822112, 19.313708], [4.113647, 15.764418, 16.10693], [2.888541, 17.177615, 17.628292], [4.118093, 15.758679, 19.311775], [-1.446459, 14.699228, 16.101466], [-2.675788, 16.113503, 17.625903], [-1.445262, 14.695902, 19.309595], [1.636704, 13.635613, 16.101018], [0.405457, 15.051577, 17.623076], [1.635358, 13.633446, 19.308391], [4.715629, 12.571631, 16.102392], [3.486874, 13.989634, 17.621079], [4.715663, 12.570947, 19.308117], [-0.851871, 11.50541, 16.103627], [-2.077499, 12.926317, 17.62013], [-0.849071, 11.508146, 19.308184], [2.226054, 10.441812, 16.104798], [1.001792, 11.863218, 17.620033], [2.230877, 10.445527, 19.308597], [5.306267, 9.380866, 16.10371], [4.081495, 10.80049, 17.620437], [5.311442, 9.383399, 19.309415], [-0.254647, 8.318025, 16.103161], [-1.482577, 9.736684, 17.620926], [-0.252365, 8.320865, 19.310577], [2.831019, 7.253924, 16.108454], [1.598676, 8.673109, 17.622499], [2.82806, 7.256956, 19.311875], [5.913111, 6.194823, 16.116253], [4.680108, 7.611446, 17.625887], [5.908034, 6.192568, 19.313098], [0.345446, 5.136574, 16.114576], [-0.883227, 6.549969, 17.628544], [0.343854, 5.128741, 19.312355], [3.422407, 4.072506, 16.105268], [2.196941, 5.486341, 17.62695], [3.424586, 4.065693, 19.309791], [6.502688, 3.006009, 16.098644], [5.276317, 4.422473, 17.623027], [6.505375, 3.003785, 19.307377], [0.939648, 1.940669, 16.09721], [-0.288281, 3.359866, 17.619424], [0.941299, 1.94238, 19.307009], [4.020296, 0.874158, 16.100661], [2.79248, 2.296582, 17.617832], [4.021662, 0.880345, 19.308662], [3.521306, 18.941698, 16.110448], [5.872779, 1.232902, 17.619568], [3.521742, 18.950321, 19.311285], [-2.045445, 17.88212, 16.11987], [0.307707, 0.170598, 17.624469], [-2.043511, 17.885928, 19.313656]]}}, "notes_on_the_results": {"warnings": ["One barrier is too near zero for this method to settle the type of alignment."]}, "run_times": ["r²SCAN+rVV10 relaxation of a free sheet in VASP, on 8×8 k-points (6 atoms): 520 s on 16 vCPUs (AMD EPYC).", "r²SCAN and HSE06 bands of a free sheet in VASP, on 12×12 k-points (6 atoms): 623 s on 16 vCPUs (Intel Xeon).", "r²SCAN bands of a free sheet with spin–orbit coupling in VASP, on 24×24 k-points (6 atoms): 733 s on 16 vCPUs (AMD EPYC).", "r²SCAN+rVV10 relaxation of a free sheet in VASP, on 10×10 k-points (3 atoms): 259 s on 16 vCPUs (AMD EPYC).", "r²SCAN and HSE06 bands of a free sheet in VASP, on 18×18 k-points (3 atoms): 279 s on 16 vCPUs (Intel Xeon).", "r²SCAN bands of a free sheet with spin–orbit coupling in VASP, on 36×36 k-points (3 atoms): 435 s on 16 vCPUs (Intel Xeon).", "r²SCAN+rVV10 search for the stack's spacing in VASP, on 3×2 k-points (120 atoms): 2,807 s on 60 vCPUs (AMD EPYC).", "r²SCAN+rVV10 relaxation of the stack in VASP, on 3×2 k-points (120 atoms): 6,440 s on 60 vCPUs (AMD EPYC).", "r²SCAN+rVV10 energy and dipole of the stack in VASP, on 3×2 k-points (120 atoms): 3,261 s on 60 vCPUs (AMD EPYC).", "r²SCAN+rVV10 energy and dipole of the stack's lower sheet in VASP, on 3×2 k-points (66 atoms): 1,038 s on 60 vCPUs (Intel Xeon).", "r²SCAN+rVV10 energy and dipole of the stack's upper sheet in VASP, on 3×2 k-points (54 atoms): 927 s on 60 vCPUs (AMD EPYC)."]}